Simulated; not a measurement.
{"formula": "Sr2Pd3AlSi4", "space_group": "P-4m2", "property": "Bader charges", "method": {"name": "r²SCAN, with Bader's analysis of the density", "program": "our DFT code", "known_error": "In our tests on over 100 crystals, our DFT code's and VASP's mean charges of an element differed by 0.01 e in the median, and by about 0.3 e at most, in perchlorates, where our DFT code's match a calculation with all the electrons."}, "notes": ["Sites are numbered by element in the order of the structure's list, and are given only where an element's atoms differ by 0.05 e or more.", "A Bader charge is not an oxidation state: in a salt it's usually smaller, and in an alloy it also counts how the atoms share the space.", "Our own script averages the atoms' charges, and gives any maximum of the density on a bond between two like atoms of a non-metal or metalloid to those atoms.", "Electrons between the atoms, as in an electride, count as an atom's unless the density has a maximum there."], "structure": {"cell": {"a": 4.217, "c": 10.494}, "sites": [["Sr", "2g", 0, 0.5, 0.2549], ["Pd", "1a", 0, 0, 0], ["Pd", "2g", 0, 0.5, 0.6204], ["Al", "1b", 0.5, 0.5, 0], ["Si", "1c", 0.5, 0.5, 0.5], ["Si", "1d", 0, 0, 0.5], ["Si", "2g", 0, 0.5, 0.8612]], "relaxed_in": "r²SCAN", "starting_structure": "a calculated one from the Alexandria database"}, "values": {"mean_charges_e": {"Sr": 1.37, "Pd": -1.05, "Al": 1.67, "Si": -0.31}, "charges_of_unlike_sites_e": {"Pd1": -0.88, "Pd2": -1.14, "Si1": 0.37, "Si2": 0.35, "Si3": -0.99}, "mean_basin_volumes_Å3": {"Sr": 17.3, "Pd": 21.8, "Al": 8.8, "Si": 19.4}}, "ground_state": {"method": "r²SCAN", "program": "our DFT code", "energy_above_hull_meV_per_atom": 51, "magnetic_order": "none"}, "run_times": {"this_property": ["Our DFT code, r²SCAN single point with Bader charges (10 atoms, 486 k-points): 38 s on 4 vCPUs (AMD EPYC)."]}}